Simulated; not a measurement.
{"formula": "V5Ge2Si", "space_group": "I4/mcm", "property": "relaxed structure and formation energy", "method": {"name": "r²SCAN", "program": "dft", "known_error": "On magnetic metals in our tests, it missed measured formation enthalpies by 0.08 eV per atom and volumes by 2% on average."}, "notes": ["A learned potential took the relaxation's first steps, and DFT finished it. No distortion of lower symmetry was looked for, except any that an order of spins or orbitals brings, so the crystal may be unstable against one.", "The hull is built from a list of measured and predicted phases of these elements, in the same method. Most of those were relaxed by a learned potential and then loosely by DFT, which in a few left the potential's cell as it was.", "In our tests the cohesive energies of 22 transition metals missed by 0.4 eV per atom on average, and a compound carries its elements' errors in proportion.", "The states at the Fermi level are averaged over about 0.1 eV.", "A label such as V1 counts that element's sites, in the structure's order.", "The formation energy is relative to bcc V, diamond Ge and diamond Si.", "Our list of phases has no other structure of this formula, so none was compared."], "caution": "Some of these results are doubtful; see the notes after them.", "values": {"formation_energy_eV_per_atom": -0.508, "energy_above_hull_meV_per_atom": 0, "cohesive_energy_eV_per_atom": 4.98, "band_gap_eV": 0.0, "states_at_fermi_level_per_eV_per_atom": 0.46, "unenhanced_sommerfeld_coefficient_mJ_per_K2_per_mol_of_atoms": 1.09, "density_g_per_cm3": 6.62, "volume_Å3_per_atom": 13.43, "magnetic_order": "antiferromagnetic", "kind_of_order_is_decided_in_this_method": true, "net_moment_μB_per_formula_unit": 0.0, "dimensions_of_bonding": 3, "is_polar": false, "nearest_neighbours_Å": {"Si–Si": 2.37, "V–V": 2.37, "V–Ge": 2.52}, "neighbours": {"V1": "10 V (2 at 2.37 and 8 at 2.98 Å) and 4 Ge at 2.53 Å", "V2": "4 Ge (1 at 2.52, 1 at 2.53 and 2 at 2.74 Å), 2 Si at 2.52 Å and 9 V at 2.74 to 3.15 Å", "Ge": "10 V (2 at 2.52, 4 at 2.53 and 4 at 2.74 Å)", "Si": "2 Si at 2.37 Å and 8 V at 2.52 Å"}, "shortest_distances_of_other_pairs_Å": {"Ge–Ge": 3.28, "Ge–Si": 3.74}, "lowest_mixture_of_other_formulas": [{"formula": "V5Ge3", "space_group": "I4/mcm", "share_of_atoms": 0.667, "formation_energy_eV_per_atom": -0.422, "structure_is_from": "the Materials Project"}, {"formula": "V5Si3", "space_group": "I4/mcm", "share_of_atoms": 0.333, "formation_energy_eV_per_atom": -0.622, "structure_is_from": "the Materials Project"}], "energy_above_that_mixture_meV_per_atom": -20}, "structure": {"cell": {"a": 9.516, "c": 4.745}, "sites": [["V", "4b", 0, 0.5, 0.25], ["V", "16k", 0.0744, 0.2219, 0], ["Ge", "8h", 0.1657, 0.6657, 0], ["Si", "4a", 0, 0, 0.25]], "relaxed_in": "r²SCAN", "before_relaxation": {"source": "a guess, made by putting other elements into another crystal's structure, and relaxing or resizing it with learned potentials", "space_group": "I4/mcm", "cell": {"a": 9.48, "c": 4.731}, "sites": [["V", "4b", 0, 0.5, 0.25], ["V", "16k", 0.073, 0.2219, 0], ["Ge", "8h", 0.1666, 0.6666, 0], ["Si", "4a", 0, 0, 0.25]]}}, "notes_on_the_results": {"notes": ["The relaxed crystal is itself among the listed phases, one built by analogy with a form of Nb₅Sn₂Si.", "DFT often gives a metal weak moments that the real one lacks, so this one's may not be real."]}, "run_times": {"relaxation_and_ground_state": ["The learned potential PET-OMat, first guess at the structure, which DFT may not use (16 atoms): 8 s on 4 vCPUs (AMD EPYC).", "r²SCAN single point, 2 runs (16 atoms): 25 s (320 k-points, light settings) and 30 s (45 k-points, spin-polarised) on 4 vCPUs.", "r²SCAN single point, 9 runs: from 14 s (16 atoms, 648 k-points) to 4.5 min (16 atoms, 320 k-points, spin-polarised, light settings) on 16 vCPUs, summing to 17 min.", "r²SCAN relaxation, 2 runs (16 atoms, 180 k-points, 5 steps): 42 s and 91 s (spin-polarised) on 16 vCPUs.", "r²SCAN single point with band energies (16 atoms, 648 k-points, bands at 166 k-points, spin-polarised): 98 s on 16 vCPUs (AMD EPYC).", "Together these used 5.6 vCPU-hours."]}}